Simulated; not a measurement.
{"property": "binding of a point defect to a dislocation", "host": "BAs", "host_structure": "zinc-blende", "dislocation": "30° Shockley partial", "burgers_vector": "1/6⟨112⟩, 1.95 Å long", "line": "⟨110⟩", "glide_plane": "{111}", "core": "B core", "form": "glide set, with its core atoms paired along the line", "defect": "As vacancy", "series": ["Substitutes for As, and its vacancy, at the 30° Shockley partial (B core) in BAs, by defect", "As vacancy at the dislocations of BAs, by dislocation"], "definition": "The defect's energy in the perfect crystal less that at its best place found at the core, each over the same cell without it, so that a positive value means attraction. The defect is defined by the atoms added and removed, and may take any shape. The main value has the Fermi level at the middle of each method's own gap, and on each side the charge that HSE06 makes stable there, among those found. The cores' own bands keep their filling.", "cell": "A periodic cell of 576 atoms, 13.5 Å long along the line, has two straight dislocations of opposite sign, joined by a ribbon of intrinsic stacking fault. Each lies 16 Å from the nearest other, and the cell was strained to cancel its mean stress, except along the line. The two cores are chemically unlike, and can carry opposite charges, which shifts each one's electrostatic potential. One dislocation takes the defect.", "method": "Plane-wave PAW DFT in our DFT code, at 0 K, with no vibrations or spin–orbit coupling. Every run has a cutoff of 330 eV (the middle of its fade, and below the program's default for many elements), with our DFT code's larger frozen core for As, and Gaussian smearing of 0.01 eV. r²SCAN relaxed the structures, at its own lattice. The values in HSE06 and a dielectric-dependent r²SCAN hybrid (10.7% exact exchange, which is 1/ε∞ in r²SCAN) are single points on those. Each supercell's energy follows our DFT code's search for lower electronic states, magnetic ones included. The reference is a perfect supercell of 576 atoms with the same length along the line. Forces are under 0.02 eV/Å, at the k-point (¼, ¼, ¼). Charged cells have Kumagai and Oba's correction, with r²SCAN's static permittivity (a mean of 9.4), and the two cells are aligned by the potential at the atoms farthest from the cores. A charge counts only where our own test finds its carriers bound to the defect, and not spread through the cell or along a core. A carrier that only a hybrid's own relaxation would trap is missed.", "search": "At the core the learned potential PET-MAD made 68 relaxations, from unlike sites and from random leaps. At each charge of the main search another learned potential relaxed 48 starts. In 136 more in all, a neighbour had filled the vacancy. DFT relaxed 30 structures: the lowest of those and some sites picked for their strain or bonding, and at other charges its own lowest and some with a bond opened, and some for their likeness to the crystal's best. The perfect crystal was searched likewise, with 14 in DFT.", "known_errors": "This kind of calculation missed its small check against measurements. In Si, r²SCAN binds neutral O 44% and neutral B 90% more strongly than measured, and neutral Au 53% more weakly, though measurements average over sites. A weaker check of sites, mostly against images of nitride alloys, passed with 9 of 10: in eight cases in GaN, AlN and diamond (four from one experiment) r²SCAN puts the solute on the observed side of the core, as its size alone would, and in GaN it picks the dislocation that gathers more Al, but not the one that gathers more Mg. Binding energies in other hosts, and the charge levels, are unchecked. In 15 repeats, a cell with 1.8 times the atoms changed r²SCAN's binding by 0.025 eV (3%) on average, and by up to 0.08 eV (20%) for a charged dopant in GaAs. In 5, a longer line changed it by 0.016 eV (1%) on average. In 29 random cases, two searches from different seeds, one twice as wide and neither with exchanges of atoms, gave main values within 0.05 eV in 25. For a vacancy and an interstitial in SiC they differed by 0.6 and 0.7 eV (19 and 66%). In 6 cases the energy at some charge differed by over 0.1 eV, so the other charges and the levels are less sure. On 67 bindings in 14 semiconductors, r²SCAN in VASP differed by 0.024 eV (2%) on average, and at most by 0.18 eV (43%), for Cu in InP. That leaves out five in which VASP ended in another spin state, and those in which it gave no value. In 58 tests of r²SCAN, PBEsol and RPBE on small cells, these settings gave forces within 0.5% of those at 600 eV with the default cores.", "doubts": ["Some of these results are doubtful; see the notes after them."], "charge": {"at_the_core": 0, "in_the_perfect_crystal": -1}, "binding_energy_eV": {"r²SCAN": 0.67, "HSE06": 0.76, "dielectric-dependent r²SCAN hybrid": 0.74}, "by_charge": {"+3": {"r²SCAN at the core": "2 As + 2 B at 2.03–2.57 Å from the defect's middle, 0.0 μB, but not stable while the clean core is neutral, so the core itself may hold these carriers", "r²SCAN in the perfect crystal": "leaves holes in a band"}, "+2": {"r²SCAN at the core": "leaves holes in a band", "r²SCAN in the perfect crystal": "not calculated"}, "+1": {"r²SCAN at the core": "2 As + 2 B at 1.79–2.68 Å from the defect's middle, 0.0 μB", "r²SCAN in the perfect crystal": "3 As + 1 B at 2.05–2.53 Å from the defect's middle, 0.0 μB", "binding_eV": {"r²SCAN": 1.38, "HSE06": 1.74}}, "0": {"r²SCAN at the core": "2 As + 2 B at 1.78–2.68 Å from the defect's middle, 1.0 μB", "r²SCAN in the perfect crystal": "3 As + 1 B at 2.04–2.53 Å from the defect's middle, 1.0 μB", "binding_eV": {"r²SCAN": 1.16, "HSE06": 1.38}}, "−1": {"r²SCAN at the core": "2 As + 2 B at 1.71–2.66 Å from the defect's middle, 0.0 μB", "r²SCAN in the perfect crystal": "3 As + 1 B at 2.03–2.53 Å from the defect's middle, 2.0 μB"}, "−2": {"r²SCAN at the core": "changes the other dislocation's bonds, probably by passing carriers to it", "r²SCAN in the perfect crystal": "3 As + 1 B at 1.99–2.52 Å from the defect's middle, 1.0 μB"}, "−3": {"r²SCAN at the core": "changes the other dislocation's bonds, probably by passing carriers to it", "r²SCAN in the perfect crystal": "3 As + 1 B at 1.97–2.51 Å from the defect's middle, 0.0 μB"}}, "charge_levels": {"about": "Transitions between the charges that count, in eV above the perfect crystal's valence edge, so with no shallow, hydrogen-like ones. HSE06 has only the charges that r²SCAN makes stable, or nearly so, in or near its gap, at the core or in the crystal. The core's are given only within the window in which the clean core stays neutral, as judged by the clean array's bands and by opening a bond to trap two carriers.", "r²SCAN": {"crystal's_gap": 1.4, "in_the_perfect_crystal": {"+1/0": 0.02, "0/−1": 0.21, "−1/−2": 0.83, "−2/−3": 1.25}, "window": [0.11, 0.7], "at_the_core": {"+1/0": 0.23}, "binding_eV_with_the_Fermi_level_at_the_window's_ends": [1.28]}, "HSE06": {"crystal's_gap": 1.84, "in_the_perfect_crystal": {"+1/0": 0.04, "0/−1": 0.3, "−1/−2": 1.12, "−2/−3": 1.53}, "window": [0.12, 1.16], "at_the_core": {"+1/0": 0.4, "0/−1": 0.95}, "binding_eV_with_the_Fermi_level_at_the_window's_ends": [1.66]}}, "structures_in_r²SCAN": {"about": "Of the main states. Atoms are given in Å from the middle of the defect, with z along the line, and at the core y normal to {111}. The crystal's nearest neighbours are 2.07 Å apart.", "clean_core": {"period_ang": 6.77, "in_6.77_ang_of_line": {"rings_of_3_4_5_or_7_atoms": {"5": 3}, "atoms_without_their_four_usual_neighbours": {"B bonded to 3 As and 1 B": 2}}, "shortest_and_longest_bonds_ang": {"B–As": [2.0, 2.19], "B–B": [1.82, 1.82]}, "least_and_greatest_bond_angle_deg": [87, 130]}, "at_the_core": {"ang_from_the_core's_middle": 0.5, "side": "the extra half-plane's (compressed)", "nearest_atoms": "2 As + 2 B at 1.78–2.68 Å from the defect's middle", "moment_added_to_the_cell_muB": 1.0, "shape": "An atom of the other element has filled the vacancy, which leaves an antisite and a vacancy of that element.", "atoms": ["As 1.55 -0.79 0.38", "As -0.01 1.84 0.82", "B -0.02 -0.02 -2.54", "B -2.16 -1.01 1.22", "B -2.68 -0.26 -0.31", "As -1.74 -0.89 -2.10", "B -0.98 2.59 -0.80", "B 2.68 -0.18 -1.23", "As -0.01 1.98 -2.56", "B 1.45 -2.91 0.12", "B 1.87 2.61 0.67", "B 2.57 -0.16 2.15", "B -1.63 -2.68 1.40", "As -2.87 1.83 -0.65", "As 2.83 1.90 -1.07", "As 1.70 -0.91 -3.02", "As -0.57 -3.55 -0.14"]}, "in_the_perfect_crystal": {"nearest_atoms": "3 As + 1 B at 2.03–2.53 Å from the defect's middle", "moment_added_to_the_cell_muB": 2.0, "charge_correction_eV": 0.1, "shape": "An atom of the other element has filled the vacancy, which leaves an antisite and a vacancy of that element.", "atoms": ["As -0.01 2.03 0.01", "As -1.92 -0.67 0.01", "As 0.95 -0.67 1.67", "B 1.19 -0.84 -2.06", "B 0.12 -0.09 -3.23", "B 1.00 -2.55 -1.72", "B 2.73 -0.09 -1.72", "B -0.96 2.74 -1.68", "B 1.94 2.74 0.00", "B -2.91 -0.01 -1.68", "B 2.91 0.00 1.68", "B 0.97 -2.74 1.68", "B -1.94 -2.74 0.00", "B -0.97 2.75 1.69", "B -2.92 0.00 1.69", "B 0.00 0.00 3.38"]}}, "notes_on_the_results": {"doubts": ["In r²SCAN the clean cell would itself take up charge at that Fermi level, so the neutral line isn't the true reference there."]}, "run_times": ["r²SCAN relaxation of the host alone in the dipole's cell, with a search for lower electronic states, in our DFT code (576 atoms): 33 s on one H100.", "a search of a defect's sites and shapes, with the learned potential PET-MAD, 2 runs (576 atoms): 217 to 330 s each on 16 vCPUs (AMD EPYC).", "r²SCAN relaxation of the defect in the dipole's cell, with a search for lower electronic states, in our DFT code, 30 runs (575 atoms): 21 to 133 s each on one H100.", "relaxations with a learned potential, and not DFT, 23 runs (575 atoms): 3 to 16 s each on one shared H100.", "HSE06 single point of the defect in the dipole's cell, with a search for lower electronic states, in our DFT code, 4 runs (575 atoms): 34 to 46 s each on one H100.", "HSE06 single point of the host alone in the dipole's cell, with a search for lower electronic states, in our DFT code (576 atoms): 39 s on one H100.", "r²SCAN relaxation of carriers that the clean core traps, in the dipole's cell, with a search for lower electronic states, in our DFT code, 2 runs (576 atoms): 32 to 42 s each on one H100.", "dielectric-dependent r²SCAN hybrid single point of the defect in the dipole's cell, with a search for lower electronic states, in our DFT code (575 atoms): 49 s on one H100.", "dielectric-dependent r²SCAN hybrid single point of the host alone in the dipole's cell, with a search for lower electronic states, in our DFT code (576 atoms): 48 s on one H100.", "r²SCAN relaxation of the host alone in the perfect supercell, with a search for lower electronic states, in our DFT code (576 atoms): 20 s on one H100.", "r²SCAN relaxation of the defect in the perfect supercell, with a search for lower electronic states, in our DFT code, 14 runs (575 atoms): 21 to 139 s each on one H100.", "HSE06 single point of the defect in the perfect supercell, with a search for lower electronic states, in our DFT code, 5 runs (575 atoms): 35 to 46 s each on one H100.", "HSE06 single point of the host alone in the perfect supercell, with a search for lower electronic states, in our DFT code (576 atoms): 38 s on one H100.", "dielectric-dependent r²SCAN hybrid single point of the defect in the perfect supercell, with a search for lower electronic states, in our DFT code (575 atoms): 44 s on one H100.", "dielectric-dependent r²SCAN hybrid single point of the host alone in the perfect supercell, with a search for lower electronic states, in our DFT code (576 atoms): 47 s on one H100."]}